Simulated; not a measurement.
{"material": "amorphous Si₀.₉Mg₀.₁O₁.₉ on InSb", "family": "amorphous insulators on silicon, germanium and other cubic channels", "design": {"channel": "InSb", "host": "Si", "guest": "Mg", "share": 0.1, "nitrogen": 0}, "what": "one cell of amorphous Si₀.₉Mg₀.₁O₁.₉", "formula": "Mg4O76Si36", "method": "Quenched from the melt with the learned potential PET-MAD, which also gave the vibrations, and relaxed with its cell in r²SCAN (our DFT code). The gap with vibrations is from one snapshot, so its difference from the gap at rest is noisy. A gap is at Γ. It passes over one filled level for every 20 anions, and up to as many empty ones that are spread over fewer than ten atoms. The optical permittivity is from r²SCAN in VASP.", "check_against_measurements": {"summary": "This method failed its check, against internal photoemission from one group on 12 channels and photoemission from seven groups on silicon. Between channels, a change in the insulator's conduction edge over the channel's valence edge was 0.68 eV off (root mean square), where 0.5 was allowed and predicting no change gives 0.70. A change of insulator was 0.69 eV off for electrons, against 0.64, and 0.87 for holes, against 0.92. Without silica, both were about twice as far off as predicting no change. Against internal photoemission, the conduction edges of insulators other than silica lay 0.5 eV too low on silicon, on average, and 0.5 eV too high on germanium. Barriers for holes were 0.7 eV too high on average, and Al₂O₃'s and HfO₂'s on silicon 0.9 to 2.3 eV too high. Nine of the alloy channels weren't compared, SiGe among them. The channel's gap, which the barrier for electrons subtracts, is unchecked, as are the density, the permittivity and the bonds.", "properties": {}}, "caveats": ["By our own rule, a cell is partly crystallised if its cations' strongest Bragg peak is over half a perfect crystal's. Glassy ones have 0.15 to 0.4 of it, and some lie between.", "The hybrid's gaps of these glasses can miss those of real films by about 2 eV either way. Silica's is 9.9 eV against a measured 8.9 (Afanas'ev and Stesmans, 2000)."], "quench_ps": 13.8, "partly_crystallised": false, "density_g_cm3": 2.327, "optical_permittivity_zz": 2.233, "gap_ev": {"r2scan": 4.642, "hse06": 5.74, "dielectric_dependent_pbe0": 8.521, "dielectric_dependent_pbe0_with_vibrations": 8.365}, "cations": {"Mg": {"anions_around": 4.5, "median_bond_angstrom": 2.014}, "Si": {"anions_around": 4.0, "median_bond_angstrom": 1.621}}, "largest_force_left_ev_angstrom": 0.02, "structure_from_learned_potential": {"lattice_angstrom": [[11.868, 0.0, 0.0], [0.0, 11.868, 0.0], [0.0, 0.0, 11.868]], "sites_fractional": [["O", 0.7515, 0.0877, 0.9442], ["O", 0.5826, 0.9553, 0.8708], ["O", 0.4106, 0.4978, 0.3759], ["O", 0.1986, 0.4668, 0.3296], ["O", 0.5278, 0.0087, 0.526], ["O", 0.5961, 0.1078, 0.7157], ["O", 0.284, 0.5946, 0.6143], ["Si", 0.9272, 0.6132, 0.4765], ["O", 0.6916, 0.1262, 0.2155], ["O", 0.1347, 0.9077, 0.4645], ["O", 0.7037, 0.4182, 0.7053], ["O", 0.515, 0.7169, 0.4906], ["O", 0.5521, 0.374, 0.5355], ["O", 0.3117, 0.5994, 0.198], ["Si", 0.2474, 0.5609, 0.7365], ["O", 0.2116, 0.6602, 0.8251], ["Si", 0.274, 0.7337, 0.9224], ["Si", 0.2162, 0.9698, 0.5559], ["O", 0.84, 0.6028, 0.3676], ["O", 0.3115, 0.2873, 0.8373], ["O", 0.8317, 0.9722, 0.177], ["Si", 0.5705, 0.267, 0.4528], ["Si", 0.4319, 0.0517, 0.4342], ["Si", 0.8913, 0.8306, 0.8724], ["Si", 0.5527, 0.6986, 0.6189], ["O", 0.7738, 0.3058, 0.1567], ["Si", 0.3237, 0.488, 0.2772], ["O", 0.1078, 0.2135, 0.4626], ["O", 0.3685, 0.6799, 0.0029], ["Si", 0.9176, 0.8689, 0.2158], ["Si", 0.0578, 0.371, 0.7579], ["Si", 0.0466, 0.8255, 0.0044], ["O", 0.9392, 0.9148, 0.5702], ["O", 0.6357, 0.9586, 0.0829], ["O", 0.4841, 0.7454, 0.1942], ["O", 0.1907, 0.2224, 0.2567], ["Mg", 0.5166, 0.8278, 0.3295], ["O", 0.7955, 0.2593, 0.8126], ["O", 0.799, 0.5753, 0.8059], ["O", 0.7915, 0.4278, 0.9489], ["Si", 0.8675, 0.021, 0.6146], ["O", 0.9315, 0.134, 0.5725], ["Si", 0.8, 0.6649, 0.7023], ["O", 0.1422, 0.47, 0.7344], ["O", 0.174, 0.3742, 0.0851], ["Mg", 0.8709, 0.1447, 0.18], ["O", 0.0182, 0.5126, 0.4614], ["O", 0.8271, 0.5308, 0.1371], ["O", 0.9303, 0.415, 0.7635], ["Si", 0.835, 0.1352, 0.8457], ["Si", 0.2047, 0.2446, 0.1249], ["Si", 0.8854, 0.6108, 0.2382], ["Mg", 0.8957, 0.583, 0.9373], ["O", 0.6609, 0.9067, 0.306], ["O", 0.9597, 0.1368, 0.9023], ["O", 0.0158, 0.3508, 0.3132], ["O", 0.5333, 0.5593, 0.6398], ["Si", 0.5757, 0.4289, 0.6581], ["O", 0.9821, 0.1377, 0.2877], ["O", 0.0744, 0.2626, 0.6802], ["Si", 0.0645, 0.1673, 0.5822], ["Si", 0.6288, 0.0746, 0.5847], ["O", 0.8693, 0.7408, 0.1989], ["O", 0.56, 0.3065, 0.13], ["O", 0.363, 0.3847, 0.1888], ["O", 0.1357, 0.059, 0.6247], ["Si", 0.691, 0.983, 0.2054], ["Si", 0.0072, 0.8625, 0.4637], ["O", 0.197, 0.1151, 0.8805], ["O", 0.4376, 0.1181, 0.8903], ["O", 0.7746, 0.8697, 0.9271], ["O", 0.418, 0.9834, 0.723], ["O", 0.465, 0.7658, 0.7003], ["Si", 0.7987, 0.4019, 0.8035], ["O", 0.5028, 0.3632, 0.7524], ["Si", 0.367, 0.8576, 0.7251], ["O", 0.8588, 0.6081, 0.5931], ["Si", 0.0717, 0.2255, 0.3305], ["O", 0.5049, 0.536, 0.1122], ["O", 0.4631, 0.189, 0.4194], ["Si", 0.6843, 0.9672, 0.9576], ["O", 0.3111, 0.1988, 0.0514], ["O", 0.9419, 0.7355, 0.9668], ["O", 0.8755, 0.7707, 0.7529], ["O", 0.0971, 0.1741, 0.0655], ["O", 0.4489, 0.3837, 0.9692], ["Si", 0.0659, 0.4745, 0.3378], ["O", 0.3249, 0.8398, 0.8533], ["O", 0.9554, 0.3513, 0.0729], ["Si", 0.3183, 0.176, 0.9154], ["O", 0.3108, 0.0469, 0.4993], ["Si", 0.0663, 0.4048, 0.0107], ["O", 0.6808, 0.7188, 0.6637], ["O", 0.7411, 0.9991, 0.5736], ["O", 0.8513, 0.037, 0.7512], ["O", 0.0415, 0.5242, 0.9645], ["O", 0.021, 0.8786, 0.1265], ["Si", 0.4212, 0.6496, 0.1295], ["Si", 0.6532, 0.2602, 0.2137], ["Si", 0.4674, 0.4055, 0.1017], ["Si", 0.0844, 0.1719, 0.9306], ["O", 0.9994, 0.7279, 0.4735], ["Mg", 0.4009, 0.5845, 0.5049], ["O", 0.9513, 0.8932, 0.3432], ["O", 0.6602, 0.1901, 0.5209], ["O", 0.6344, 0.3079, 0.3378], ["O", 0.1716, 0.7818, 0.0016], ["O", 0.0144, 0.5644, 0.2444], ["O", 0.0031, 0.9081, 0.8993], ["Si", 0.5088, 0.0444, 0.7998], ["Si", 0.4044, 0.3876, 0.8425], ["O", 0.4337, 0.9711, 0.3302], ["O", 0.0817, 0.315, 0.893], ["Si", 0.8304, 0.4045, 0.0798], ["O", 0.2652, 0.8681, 0.6343], ["O", 0.3475, 0.5033, 0.8102]]}, "structure_after_r2scan": {"lattice_angstrom": [[12.047, 0.217, 0.012], [0.217, 11.915, -0.1], [0.012, -0.1, 11.558]], "sites_fractional": [["O", 0.8012, 0.0829, 0.9752], ["O", 0.6291, 0.9928, 0.863], ["O", 0.3999, 0.4867, 0.4006], ["O", 0.1951, 0.4558, 0.3359], ["O", 0.5256, 0.0056, 0.5173], ["O", 0.5872, 0.1232, 0.6965], ["O", 0.2595, 0.6152, 0.6079], ["Si", 0.9284, 0.6141, 0.4812], ["O", 0.688, 0.1308, 0.2138], ["O", 0.1436, 0.8964, 0.4774], ["O", 0.7138, 0.4149, 0.7076], ["O", 0.5049, 0.7217, 0.4895], ["O", 0.554, 0.3624, 0.549], ["O", 0.3123, 0.5956, 0.2193], ["Si", 0.233, 0.5687, 0.7303], ["O", 0.2117, 0.6606, 0.8351], ["Si", 0.2769, 0.7319, 0.9329], ["Si", 0.2167, 0.971, 0.5677], ["O", 0.8434, 0.6091, 0.3685], ["O", 0.3276, 0.2861, 0.8228], ["O", 0.8245, 0.9659, 0.1919], ["Si", 0.5592, 0.2666, 0.449], ["Si", 0.4218, 0.0561, 0.4361], ["Si", 0.9007, 0.8324, 0.8637], ["Si", 0.5546, 0.6983, 0.6161], ["O", 0.7631, 0.3118, 0.1545], ["Si", 0.3205, 0.48, 0.2935], ["O", 0.087, 0.1878, 0.4522], ["O", 0.3639, 0.6674, 0.0151], ["Si", 0.9196, 0.8665, 0.2163], ["Si", 0.0548, 0.3776, 0.7522], ["Si", 0.051, 0.8277, 0.9987], ["O", 0.9441, 0.9197, 0.5672], ["O", 0.6417, 0.9648, 0.0832], ["O", 0.4755, 0.7431, 0.2063], ["O", 0.183, 0.2059, 0.2515], ["Mg", 0.5076, 0.8373, 0.336], ["O", 0.7952, 0.2407, 0.8194], ["O", 0.7873, 0.613, 0.8166], ["O", 0.7823, 0.4256, 0.9442], ["Si", 0.8641, 0.0179, 0.618], ["O", 0.9221, 0.1366, 0.5933], ["Si", 0.795, 0.6825, 0.702], ["O", 0.1261, 0.4838, 0.7316], ["O", 0.1622, 0.3663, 0.0921], ["Mg", 0.8585, 0.134, 0.1531], ["O", 0.0138, 0.5066, 0.4656], ["O", 0.829, 0.5301, 0.1348], ["O", 0.9241, 0.4075, 0.7698], ["Si", 0.8558, 0.1234, 0.8505], ["Si", 0.2004, 0.2353, 0.1191], ["Si", 0.89, 0.6092, 0.2367], ["Mg", 0.8881, 0.5889, 0.9388], ["O", 0.6466, 0.9168, 0.3149], ["O", 0.9873, 0.1365, 0.8591], ["O", 0.0141, 0.3448, 0.3111], ["O", 0.5497, 0.5606, 0.6369], ["Si", 0.5847, 0.431, 0.6649], ["O", 0.9712, 0.1381, 0.2603], ["O", 0.0758, 0.2744, 0.6641], ["Si", 0.054, 0.1643, 0.583], ["Si", 0.6269, 0.0736, 0.5685], ["O", 0.8788, 0.7381, 0.1938], ["O", 0.5546, 0.3026, 0.1115], ["O", 0.3635, 0.3801, 0.1999], ["O", 0.1278, 0.0594, 0.632], ["Si", 0.6869, 0.9872, 0.2142], ["Si", 0.0176, 0.8561, 0.4677], ["O", 0.2181, 0.1175, 0.8609], ["O", 0.4523, 0.1213, 0.8917], ["O", 0.791, 0.8668, 0.9385], ["O", 0.4486, 0.9659, 0.7377], ["O", 0.4617, 0.7504, 0.707], ["Si", 0.7988, 0.377, 0.8072], ["O", 0.5205, 0.3811, 0.7745], ["Si", 0.3779, 0.8548, 0.7395], ["O", 0.8568, 0.6115, 0.5973], ["Si", 0.06, 0.2141, 0.3177], ["O", 0.5035, 0.5304, 0.1297], ["O", 0.4498, 0.1929, 0.4275], ["Si", 0.7117, 0.9743, 0.9671], ["O", 0.3126, 0.2025, 0.0457], ["O", 0.9589, 0.7341, 0.9518], ["O", 0.8748, 0.7891, 0.7361], ["O", 0.1038, 0.166, 0.0465], ["O", 0.417, 0.4054, 0.9751], ["Si", 0.0642, 0.4654, 0.3401], ["O", 0.3346, 0.8349, 0.8692], ["O", 0.946, 0.3381, 0.0618], ["Si", 0.3313, 0.1794, 0.907], ["O", 0.3076, 0.0491, 0.5124], ["Si", 0.058, 0.3971, 0.0119], ["O", 0.6786, 0.7347, 0.6504], ["O", 0.7413, 0.9994, 0.5709], ["O", 0.8447, 0.0203, 0.7598], ["O", 0.0279, 0.5168, 0.9706], ["O", 0.0128, 0.8856, 0.1193], ["Si", 0.4172, 0.6437, 0.1455], ["Si", 0.6448, 0.2637, 0.2058], ["Si", 0.4597, 0.4055, 0.1062], ["Si", 0.1027, 0.1718, 0.9083], ["O", 0.0044, 0.7231, 0.4805], ["Mg", 0.3845, 0.6059, 0.5064], ["O", 0.9674, 0.8865, 0.3424], ["O", 0.657, 0.1789, 0.4905], ["O", 0.6081, 0.3156, 0.3288], ["O", 0.1765, 0.7892, 0.0115], ["O", 0.0154, 0.5555, 0.2437], ["O", 0.0092, 0.9096, 0.8908], ["Si", 0.5277, 0.0532, 0.7963], ["Si", 0.4023, 0.3957, 0.8384], ["O", 0.4174, 0.9787, 0.326], ["O", 0.0915, 0.3167, 0.8849], ["Si", 0.8256, 0.4028, 0.0771], ["O", 0.2737, 0.8804, 0.6544], ["O", 0.3389, 0.4974, 0.7795]]}, "run_times": ["r²SCAN and HSE06 on the channel's crystal in our DFT code (8 atoms): 59 s on 16 vCPUs (AMD EPYC).", "melt, quench and vibrations of the glass with PET-MAD, 6 runs (116 atoms): 1,085 to 1,237 s each on 4 vCPUs (Intel Xeon).", "r²SCAN relaxation of the glass in our DFT code, 6 runs (116 atoms): 180 to 485 s each on 16 vCPUs (AMD EPYC, Intel Xeon).", "levels of the glass in our DFT code, once with HSE06 and twice with dielectric-dependent PBE0, 6 runs (116 atoms): 208 to 313 s each on 16 vCPUs (AMD EPYC).", "melt and quench of the insulator on the channel with PET-MAD, 10 runs (303 atoms): 1,390 to 2,011 s each on 16 vCPUs (AMD EPYC).", "r²SCAN relaxation of the stack in our DFT code, 10 runs (303 atoms): 459 to 1,261 s each on 16 vCPUs (AMD EPYC, Intel Xeon)."]}